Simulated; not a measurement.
{"formula": "Nb2OF8", "space_group": "P2/c", "property": "point defect", "of": {"defect": "F vacancy", "site": ["F", "4g", 0.4642, 0.105, 0.081]}, "method": {"name": "HSE06 supercell at one k-point, with the atoms held where r²SCAN+rVV10 left them after a search in PBEsol, and corrected for its size", "program": "VASP 6.6.1, with our DFT code for the band gap and the permittivities, and pydefect 0.10.1 for the correction", "known_error": "Seven anion vacancies' levels were 0.5 eV from measured ones on average."}, "notes": ["Only the nearest neighbours are listed, so longer bonds may be left out.", "In such a compound of Nb, HSE06's gap may be too wide as well as too narrow, and the levels' depths err with it.", "The remaining notes are on the crystal's structure and ground state.", "In a wide-gap oxide of Ti, V, Nb, Ta, Mo or W, the gap in r²SCAN+rVV10 is typically 0 to 15% below the measured edge of absorption, by our tests."], "caution": "Some of these results are doubtful; see the notes after them.", "values": {"host_band_gap_eV": 6.38, "stable_charges": [1, 0], "transition_levels": [{"charges": "+1/0", "above_valence_band_eV": 4.71, "below_conduction_band_eV": 1.67}]}, "structure": {"cell": {"a": 8.514, "b": 4.965, "c": 15.336, "beta": 105.94}, "sites": [["Nb", "4g", 0.036, 0.0937, 0.1538], ["Nb", "4g", 0.422, 0.2376, 0.6197], ["O", "4g", 0.2048, 0.06, 0.6277], ["F", "2e", 0, 0.8149, 0.25], ["F", "2f", 0.5, 0.9249, 0.25], ["F", "4g", 0.0197, 0.4261, 0.0987], ["F", "4g", 0.1374, 0.069, 0.9286], ["F", "4g", 0.1485, 0.2335, 0.2775], ["F", "4g", 0.3273, 0.3804, 0.5074], ["F", "4g", 0.3518, 0.5175, 0.682], ["F", "4g", 0.3656, 0.3508, 0.8595], ["F", "4g", 0.4642, 0.105, 0.081]], "relaxed_in": "r²SCAN+rVV10", "starting_structure": "a calculated one from the Materials Project"}, "ground_state": {"method": "r²SCAN+rVV10", "program": "our DFT code", "energy_above_hull_meV_per_atom": 42, "magnetic_order": "none"}, "notes_on_the_results": {"notes": ["Charges from +1 to −1 were calculated, in a supercell of 88 atoms whose images lie 9.9 Å apart. There, at one mean-value k-point, away from Γ, VASP relaxed seven defect structures with PBEsol, and then, with r²SCAN+rVV10, the best at each charge that the defect held. A relaxation stops, often at its first step in the second functional, once it is predicted to gain under 4 meV more in the first or 8 meV in the second, and that gain is counted. One that runs out of steps may have up to 50 meV left. The size correction (after Kumagai and Oba) uses a static permittivity of 5.1 to 8.0 by axis. Of three sites it is on the one that is lowest at a charge of +1, by 0.03 and 0.25 eV in PBEsol. Its other charges were started only there, and on another site its levels may differ. Of the nine sites that F has, only three were calculated.", "VASP then ran HSE06 on two of the defect's structures and on the perfect cell, with the atoms held. Those are the states that were stable in r²SCAN or might become so, and the hybrid hasn't tested any other charge. The valence-band top is the perfect cell's highest level, moved by r²SCAN's step from its k-point to the true top, and the gap of 6.4 eV is HSE06's by our DFT code.", "As the Fermi level rises through the gap, the defect's charge goes from +1 to 0. (+1/0) lies 4.71 eV above the valence-band top and 1.67 eV below the conduction-band bottom. No negative state was found to be stable in the gap.", "Counting from the valence-band top, the study from r²SCAN+rVV10's energies, in the same gap, has (+1/0) at 4.74 eV.", "At a charge of +1, one F atom nearby moves 1.2 Å, to lie between two empty sites, and then has 1 Nb at 1.85 Å. At a charge of 0, with one unpaired electron and 85% of the atoms' spin on two Nb, one F atom nearby moves 1.6 Å, to lie between two empty sites, and then has 1 Nb at 1.87 Å.", "At a charge of 0, HSE06 leaves a force of 1.2 eV/Å, net of any in the perfect cell, on an atom, so that state might gain up to some tenths of an eV by relaxing.", "The remaining notes are on the crystal's structure and ground state.", "The crystal's relaxation moved far from the starting structure."]}, "run_times": {"this_property": ["Our DFT code, r²SCAN single point (44 atoms, 18 k-points): 27 s on 4 vCPUs (Intel Xeon 6975P-C).", "Our DFT code, r²SCAN single point (44 atoms, 64 k-points): 20 s on 16 vCPUs (AMD EPYC).", "Our DFT code, r²SCAN single point with band energies, 4 runs (44 atoms): from 12 s (18 k-points, bands at 11 k-points) to 29 s (18 k-points, bands at 60 k-points) on 16 vCPUs, summing to 83 s.", "Our DFT code, HSE06 single point with band energies (44 atoms, 8 k-points, bands at 2 k-points): 2.2 min on 16 vCPUs (AMD EPYC).", "Our DFT code, r²SCAN DFPT Γ-point phonons, permittivity and Born charges with their ground state (44 atoms, 18 k-points, further k-points of its own for the field's response): 3.5 min on 16 vCPUs (Intel Xeon).", "pydefect, finite-size charge corrections, 8 runs: 2 to 3 s each on 4 vCPUs, summing to 20 s.", "Its runs, timed or not, include those on the perfect crystal, and the semilocal search for the defect's structures."]}}